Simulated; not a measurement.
{"formula": "MgSc2S4", "space_group": "Fd-3m", "property": "point defect", "of": {"defect": "S vacancy"}, "method": {"name": "DD-RSH-CAM supercell at one k-point, with the atoms held where r²SCAN left them after a search in PBEsol, and corrected for its size", "program": "VASP 6.6.1, with our DFT code for the band gap and the permittivities, and pydefect 0.10.1 for the correction", "known_error": "Seven anion vacancies' levels were 0.2 eV from measured ones on average."}, "notes": ["Charges from +2 to 0 were calculated, in a supercell of 56 atoms whose images lie 10.7 Å apart. There, at one mean-value k-point, away from Γ, VASP relaxed seven defect structures with PBEsol, and then, with r²SCAN, the best at each charge that the defect held. A relaxation stops, often at its first step in the second functional, once it is predicted to gain under 4 meV more in the first or 8 meV in the second, and that gain is counted. One that runs out of steps may have up to 50 meV left. The size correction (after Kumagai and Oba) uses a static permittivity of 13.9.", "Only the nearest neighbours are listed, so longer bonds may be left out.", "The remaining notes are on the crystal's structure and ground state.", "The gap in r²SCAN is typically 20 to 30% too narrow, by our tests."], "caution": "Some of these results are doubtful; see the notes after them.", "structure": {"origin_choice": 2, "cell": {"a": 10.663}, "sites": [["Mg", "8a", 0.125, 0.125, 0.125], ["Sc", "16d", 0.5, 0.5, 0.5], ["S", "32e", 0.2577, 0.2577, 0.2577]], "relaxed_in": "r²SCAN", "starting_structure": "a measured one from the Crystallography Open Database"}, "values": {"host_band_gap_eV": 3.24, "stable_charges": [2, 0], "further_charges_may_be_stable": true, "transition_levels": [{"charges": "+2/0", "above_valence_band_eV": 2.65, "below_conduction_band_eV": 0.59}]}, "ground_state": {"method": "r²SCAN", "program": "our DFT code", "energy_above_hull_meV_per_atom": 0, "magnetic_order": "none"}, "notes_on_the_results": {"notes": ["VASP then ran DD-RSH-CAM on three of the defect's structures and on the perfect cell, with the atoms held. Those are the states that were stable in r²SCAN or might become so, and the hybrid hasn't tested any other charge. The valence-band top is the perfect cell's highest level, moved by r²SCAN's step from its k-point to the true top, and the gap of 3.2 eV is DD-RSH-CAM's by our DFT code. DD-RSH-CAM's share of exact exchange falls from 100% at short range to 17% at long range, which is the inverse of the crystal's electronic permittivity, and is half way between at 0.4 Å.", "As the Fermi level rises through the gap, the defect's charge goes from +2 to 0. (+2/0) lies 2.65 eV above the valence-band top and 0.59 eV below the conduction-band bottom. It takes more than one electron at once, but there the charge +1 lies 0.04 eV higher, so near that a negative U isn't shown. No negative state was found to be stable in the gap.", "Counting from the valence-band top, the study from r²SCAN's energies, in HSE06's gap of 2.6 eV, has (+2/0) at 2.30 eV. That puts (+2/0) 0.34 eV below HSE06's conduction-band bottom.", "At a charge of +2, one Mg atom nearby moves 1.6 Å away from the site, and then has 3 S at 2.47 Å. At a charge of 0, its nearest Mg (at first 2.45 Å away) moves about 0.55 Å inwards, and its 3 nearest Sc (at first 2.59 Å away) move by under 0.05 Å on average.", "No run was made at a negative charge, since the search stops where PBEsol shows no level of the defect's own for more electrons, so such a state isn't ruled out."]}, "run_times": {"this_property": ["Our DFT code, r²SCAN DFPT permittivity and Born charges with their ground state (14 atoms, 4×4×4 k-mesh, further k-points of its own for the field's response): 14 s on 16 vCPUs (AMD EPYC).", "Our DFT code, RPA@r²SCAN dielectric matrix at one q-point with its ground state (14 atoms, 1 k-point, 1,264 empty bands, 150 eV screening cutoff): 20 s on 16 vCPUs (AMD EPYC).", "Our DFT code, DD-RSH-CAM single point (14 atoms, 3×3×3 k-mesh): 25 s on 16 vCPUs (AMD EPYC).", "Our DFT code, r²SCAN single point (14 atoms, 3×3×3 k-mesh): 5 s on 4 vCPUs (AMD EPYC).", "Our DFT code, HSE06 single point (14 atoms, 3×3×3 k-mesh): 14 s on 16 vCPUs (AMD EPYC).", "Our DFT code, r²SCAN single point with band energies (14 atoms, 4×4×4 k-mesh, bands at 4 k-points): 10 s on 4 vCPUs (AMD EPYC).", "Our DFT code, r²SCAN DFPT Γ-point phonons, permittivity and Born charges with their ground state (14 atoms, 4×4×4 k-mesh, further k-points of its own for the field's response): 40 s on 16 vCPUs (AMD EPYC).", "pydefect, finite-size charge corrections, 8 runs: 2 to 3 s each on 4 vCPUs, summing to 19 s.", "Its runs, timed or not, include those on the perfect crystal, and the semilocal search for the defect's structures."]}}